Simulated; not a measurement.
{"formula": "BaSr3Pd", "space_group": "Cmmm", "property": "electric field gradients and quadrupole couplings", "method": {"name": "r²SCAN+rVV10", "program": "our DFT code", "known_error": "In our tests on 74 crystals, 83 quadrupole couplings of various elements lay typically 10% from the measured ones, and within 25% four times in five, though small ones can be far off."}, "notes": ["The gradients are for atoms at rest. Vzz is the tensor's principal value of largest size. A coupling is the size of eQVzz/h, for the isotope's tabulated quadrupole moment Q (Stone, IAEA, INDC(NDS)-0833, 2021). A site's number counts its element's sites in the structure's order."], "caution": "Some of these results are doubtful; see the notes after them.", "structure": {"cell": {"a": 8.622, "b": 12.518, "c": 8.659}, "sites": [["Ba", "4i", 0, 0.2432, 0], ["Sr", "4j", 0, 0.2604, 0.5], ["Sr", "8o", 0.2463, 0, 0.2566], ["Pd", "2a", 0, 0, 0], ["Pd", "2c", 0.5, 0, 0.5]], "relaxed_in": "r²SCAN+rVV10", "starting_structure": "a calculated one from the Alexandria database"}, "values": {"sites": {"Ba": {"Vzz_1e21_V_per_m2": 3.65, "asymmetry": 0.91, "Vzz_axis": "along a", "isotope": "137Ba", "quadrupole_coupling_size_MHz": 20.8, "highest_NQR_line_MHz": 11.8}, "Sr1": {"Vzz_1e21_V_per_m2": -3.13, "asymmetry": 0.34, "isotope": "87Sr", "quadrupole_coupling_size_MHz": 23.1, "highest_NQR_line_MHz": 3.81}, "Sr2": {"Vzz_1e21_V_per_m2": -7.32, "asymmetry": 0.12, "isotope": "87Sr", "quadrupole_coupling_size_MHz": 54.0, "highest_NQR_line_MHz": 8.99}, "Pd1": {"Vzz_1e21_V_per_m2": 5.81, "asymmetry": 0.48, "isotope": "105Pd", "quadrupole_coupling_size_MHz": 92.7, "highest_NQR_line_MHz": 26.7}, "Pd2": {"Vzz_1e21_V_per_m2": -1.41, "asymmetry": 0.43, "isotope": "105Pd", "quadrupole_coupling_size_MHz": 22.5, "highest_NQR_line_MHz": 6.52}}}, "ground_state": {"method": "r²SCAN+rVV10", "program": "our DFT code", "energy_above_hull_meV_per_atom": 5, "magnetic_order": "none"}, "notes_on_the_results": {"notes": ["The gradient at Pd1 and Pd2 is what is left of large parts that cancel. In our repeats of gradients over 0.3 × 10²¹ V/m² that passed our other checks, our DFT code's and VASP's sizes differed by over a quarter at 3 of 36 sites of Pd and 12 of 55 of Pt.", "At Sr1, Sr2, Pd1 and Pd2, a coarser mesh of k-points may change the gradient by up to a quarter, or by 0.04 × 10²¹ V/m² where it is small.", "Where the asymmetry is near 1, Vzz's sign and axis say little."]}, "run_times": {"this_property": ["Our DFT code, r²SCAN+rVV10 single point with electric field gradients, 2 runs (10 atoms): 17 s (432 k-points) and 30 s (960 k-points) on 16 vCPUs (Intel Xeon)."]}}